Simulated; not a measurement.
{"formula": "Bi2Pd(SeO3)4", "space_group": "P2_1/c", "property": "infrared spectrum", "method": {"name": "r²SCAN, from the harmonic vibrations at Γ and the Born charges", "program": "dft", "known_error": "In our tests of r²SCAN on 200 measured infrared and Raman lines of 41 crystals, half of the frequencies were within 1.6% and nine in ten within 7%, soft ones worst, but no intensity was compared with a measurement."}, "notes": ["By symmetry, the optical modes are 27Ag + 27Bg, seen in Raman spectra alone; and 29Au + 28Bu, seen in infrared spectra alone.", "Only a few kinds of bond are examined in naming a mode's motion, so it may also stretch others.", "The lines are at their harmonic, transverse frequencies. Stability away from Γ wasn't calculated. Intensities are areas, averaged over directions and for a mole of the formula as it's written. A relative one has the largest as 100, and is null where symmetry forbids the line. Brackets give the direction of the field that is absorbed. Only the main shares of the kinetic energy are given.", "The values leave out spin–orbit coupling."], "caution": "Some of these results are doubtful; see the notes after them.", "structure": {"cell": {"a": 10.84, "b": 7.235, "c": 8.133, "beta": 109.7}, "sites": [["Bi", "4e", 0.4063, 0.122, 0.2563], ["Pd", "2a", 0, 0, 0], ["Se", "4e", 0.135, 0.1703, 0.3876], ["Se", "4e", 0.3151, 0.6738, 0.3633], ["O", "4e", 0.0647, 0.119, 0.8201], ["O", "4e", 0.1557, 0.0984, 0.194], ["O", "4e", 0.2963, 0.2178, 0.4802], ["O", "4e", 0.3257, 0.6166, 0.5698], ["O", "4e", 0.4078, 0.5151, 0.3044], ["O", "4e", 0.427, 0.6445, 0.9194]], "relaxed_in": "r²SCAN", "starting_structure": "a calculated one from the Materials Project"}, "values": {"infrared_active_lines": 57, "strongest_line_cm-1": 616, "its_intensity_km_per_mol": 2384, "total_intensity_km_per_mol": 13564, "highest_polar_longitudinal_frequency_cm-1": 834, "lines": [{"frequency_cm-1": 32, "symmetry": "Au (∥ b)", "relative_intensity": 0, "raman_active": false, "kinetic_energy": "Pd 33%, Se 24%, O 24%"}, {"frequency_cm-1": 42, "symmetry": "Au (∥ b)", "relative_intensity": 0, "raman_active": false, "kinetic_energy": "Bi 70%"}, {"frequency_cm-1": 44, "symmetry": "Bg", "relative_intensity": null, "raman_active": true, "kinetic_energy": "O 46%, Bi 32%, Se 22%"}, {"frequency_cm-1": 48, "symmetry": "Ag", "relative_intensity": null, "raman_active": true, "kinetic_energy": "Bi 72%, Se 16%"}, {"frequency_cm-1": 50, "symmetry": "Bg", "relative_intensity": null, "raman_active": true, "kinetic_energy": "Bi 48%, Se 29%, O 23%"}, {"frequency_cm-1": 53, "symmetry": "Bu (⊥ b)", "relative_intensity": 6, "raman_active": false, "kinetic_energy": "Pd 31%, Bi 30%, Se 22%"}, {"frequency_cm-1": 57, "symmetry": "Ag", "relative_intensity": null, "raman_active": true, "kinetic_energy": "Bi 56%, Se 28%, O 17%"}, {"frequency_cm-1": 66, "symmetry": "Bg", "relative_intensity": null, "raman_active": true, "kinetic_energy": "Bi 53%, Se 26%, O 21%"}, {"frequency_cm-1": 69, "symmetry": "Bu (⊥ b)", "relative_intensity": 8, "raman_active": false, "kinetic_energy": "Se 42%, Bi 30%, O 27%", "motion": "shifts SeO₃ groups"}, {"frequency_cm-1": 70, "symmetry": "Au (∥ b)", "relative_intensity": 0, "raman_active": false, "kinetic_energy": "Bi 84%"}, {"frequency_cm-1": 71, "symmetry": "Ag", "relative_intensity": null, "raman_active": true, "kinetic_energy": "Se 42%, O 30%, Bi 29%"}, {"frequency_cm-1": 80, "symmetry": "Bu (⊥ b)", "relative_intensity": 4, "raman_active": false, "kinetic_energy": "Pd 40%, O 25%, Bi 19%"}, {"frequency_cm-1": 84, "symmetry": "Ag", "relative_intensity": null, "raman_active": true, "kinetic_energy": "Bi 71%, Se 20%"}, {"frequency_cm-1": 91, "symmetry": "Bg", "relative_intensity": null, "raman_active": true, "kinetic_energy": "Bi 62%, Se 21%, O 16%"}, {"frequency_cm-1": 92, "symmetry": "Au (∥ b)", "relative_intensity": 6, "raman_active": false, "kinetic_energy": "O 30%, Pd 26%, Se 23%"}, {"frequency_cm-1": 98, "symmetry": "Bu (⊥ b)", "relative_intensity": 2, "raman_active": false, "kinetic_energy": "Se 36%, Bi 32%, O 17%"}, {"frequency_cm-1": 99, "symmetry": "Au (∥ b)", "relative_intensity": 0, "raman_active": false, "kinetic_energy": "Pd 39%, O 31%, Se 24%"}, {"frequency_cm-1": 100, "symmetry": "Ag", "relative_intensity": null, "raman_active": true, "kinetic_energy": "Se 45%, O 41%", "motion": "shifts SeO₃ groups"}, {"frequency_cm-1": 106, "symmetry": "Bu (⊥ b)", "relative_intensity": 0, "raman_active": false, "kinetic_energy": "Se 39%, Bi 29%, O 26%"}, {"frequency_cm-1": 106, "symmetry": "Bg", "relative_intensity": null, "raman_active": true, "kinetic_energy": "O 54%, Se 24%, Bi 22%"}, {"frequency_cm-1": 109, "symmetry": "Au (∥ b)", "relative_intensity": 0, "raman_active": false, "kinetic_energy": "O 38%, Se 36%, Bi 17%", "motion": "shifts SeO₃ groups"}, {"frequency_cm-1": 112, "symmetry": "Ag", "relative_intensity": null, "raman_active": true, "kinetic_energy": "O 63%, Se 26%"}, {"frequency_cm-1": 114, "symmetry": "Bg", "relative_intensity": null, "raman_active": true, "kinetic_energy": "Se 48%, O 31%, Bi 21%", "motion": "shifts SeO₃ groups"}, {"frequency_cm-1": 116, "symmetry": "Bu (⊥ b)", "relative_intensity": 9, "raman_active": false, "kinetic_energy": "O 33%, Bi 32%, Se 30%"}, {"frequency_cm-1": 127, "symmetry": "Bg", "relative_intensity": null, "raman_active": true, "kinetic_energy": "O 61%, Se 37%", "motion": "shifts SeO₃ groups"}, {"frequency_cm-1": 128, "symmetry": "Au (∥ b)", "relative_intensity": 3, "raman_active": false, "kinetic_energy": "Se 50%, O 37%", "motion": "shifts SeO₃ groups"}, {"frequency_cm-1": 131, "symmetry": "Ag", "relative_intensity": null, "raman_active": true, "kinetic_energy": "Se 47%, O 39%", "motion": "shifts SeO₃ groups"}, {"frequency_cm-1": 136, "symmetry": "Ag", "relative_intensity": null, "raman_active": true, "kinetic_energy": "Se 47%, O 45%", "motion": "shifts SeO₃ groups"}, {"frequency_cm-1": 137, "symmetry": "Au (∥ b)", "relative_intensity": 4, "raman_active": false, "kinetic_energy": "Se 42%, O 35%", "motion": "shifts SeO₃ groups"}, {"frequency_cm-1": 140, "symmetry": "Bu (⊥ b)", "relative_intensity": 3, "raman_active": false, "kinetic_energy": "Se 55%, O 30%", "motion": "shifts SeO₃ groups"}, {"frequency_cm-1": 142, "symmetry": "Bg", "relative_intensity": null, "raman_active": true, "kinetic_energy": "Se 40%, O 36%, Bi 24%"}, {"frequency_cm-1": 150, "symmetry": "Bu (⊥ b)", "relative_intensity": 6, "raman_active": false, "kinetic_energy": "O 41%, Se 31%, Bi 23%"}, {"frequency_cm-1": 151, "symmetry": "Au (∥ b)", "relative_intensity": 0, "raman_active": false, "kinetic_energy": "Se 42%, O 34%, Pd 20%"}, {"frequency_cm-1": 151, "symmetry": "Ag", "relative_intensity": null, "raman_active": true, "kinetic_energy": "Se 64%, O 30%", "motion": "shifts SeO₃ groups"}, {"frequency_cm-1": 158, "symmetry": "Ag", "relative_intensity": null, "raman_active": true, "kinetic_energy": "O 53%, Se 43%"}, {"frequency_cm-1": 158, "symmetry": "Au (∥ b)", "relative_intensity": 1, "raman_active": false, "kinetic_energy": "Se 44%, O 35%, Pd 17%"}, {"frequency_cm-1": 161, "symmetry": "Bg", "relative_intensity": null, "raman_active": true, "kinetic_energy": "O 47%, Se 46%", "motion": "shifts SeO₃ groups"}, {"frequency_cm-1": 164, "symmetry": "Bu (⊥ b)", "relative_intensity": 0, "raman_active": false, "kinetic_energy": "O 73%, Pd 20%", "motion": "turns SeO₃ groups"}, {"frequency_cm-1": 166, "symmetry": "Au (∥ b)", "relative_intensity": 0, "raman_active": false, "kinetic_energy": "O 67%, Se 25%", "motion": "turns SeO₃ groups"}, {"frequency_cm-1": 167, "symmetry": "Bg", "relative_intensity": null, "raman_active": true, "kinetic_energy": "Se 64%, O 25%", "motion": "shifts SeO₃ groups"}, {"frequency_cm-1": 175, "symmetry": "Bg", "relative_intensity": null, "raman_active": true, "kinetic_energy": "O 60%, Se 34%"}, {"frequency_cm-1": 180, "symmetry": "Au (∥ b)", "relative_intensity": 5, "raman_active": false, "kinetic_energy": "O 81%"}, {"frequency_cm-1": 182, "symmetry": "Bu (⊥ b)", "relative_intensity": 6, "raman_active": false, "kinetic_energy": "O 72%, Se 22%"}, {"frequency_cm-1": 198, "symmetry": "Ag", "relative_intensity": null, "raman_active": true, "kinetic_energy": "O 64%, Se 28%", "motion": "turns SeO₃ groups"}, {"frequency_cm-1": 199, "symmetry": "Bu (⊥ b)", "relative_intensity": 1, "raman_active": false, "kinetic_energy": "O 42%, Pd 41%, Se 17%"}, {"frequency_cm-1": 213, "symmetry": "Au (∥ b)", "relative_intensity": 2, "raman_active": false, "kinetic_energy": "O 64%, Pd 23%"}, {"frequency_cm-1": 214, "symmetry": "Ag", "relative_intensity": null, "raman_active": true, "kinetic_energy": "O 86%", "motion": "turns SeO₃ groups"}, {"frequency_cm-1": 216, "symmetry": "Bu (⊥ b)", "relative_intensity": 2, "raman_active": false, "kinetic_energy": "O 86%", "motion": "turns SeO₃ groups"}, {"frequency_cm-1": 220, "symmetry": "Ag", "relative_intensity": null, "raman_active": true, "kinetic_energy": "O 87%"}, {"frequency_cm-1": 221, "symmetry": "Bg", "relative_intensity": null, "raman_active": true, "kinetic_energy": "O 87%"}, {"frequency_cm-1": 224, "symmetry": "Au (∥ b)", "relative_intensity": 2, "raman_active": false, "kinetic_energy": "O 53%, Se 29%, Pd 18%"}, {"frequency_cm-1": 232, "symmetry": "Bg", "relative_intensity": null, "raman_active": true, "kinetic_energy": "O 82%, Se 16%", "motion": "turns SeO₃ groups"}, {"frequency_cm-1": 233, "symmetry": "Bu (⊥ b)", "relative_intensity": 0, "raman_active": false, "kinetic_energy": "O 50%, Pd 32%, Se 18%"}, {"frequency_cm-1": 240, "symmetry": "Bu (⊥ b)", "relative_intensity": 2, "raman_active": false, "kinetic_energy": "O 75%, Se 17%", "motion": "turns SeO₃ groups"}, {"frequency_cm-1": 242, "symmetry": "Bg", "relative_intensity": null, "raman_active": true, "kinetic_energy": "O 74%, Se 20%", "motion": "turns SeO₃ groups"}, {"frequency_cm-1": 250, "symmetry": "Au (∥ b)", "relative_intensity": 6, "raman_active": false, "kinetic_energy": "O 64%, Se 31%", "motion": "turns SeO₃ groups"}, {"frequency_cm-1": 256, "symmetry": "Ag", "relative_intensity": null, "raman_active": true, "kinetic_energy": "O 84%", "motion": "turns SeO₃ groups"}, {"frequency_cm-1": 263, "symmetry": "Bu (⊥ b)", "relative_intensity": 2, "raman_active": false, "kinetic_energy": "O 55%, Pd 24%, Se 20%"}, {"frequency_cm-1": 290, "symmetry": "Au (∥ b)", "relative_intensity": 2, "raman_active": false, "kinetic_energy": "O 69%, Pd 25%"}, {"frequency_cm-1": 301, "symmetry": "Bg", "relative_intensity": null, "raman_active": true, "kinetic_energy": "O 90%", "motion": "turns SeO₃ groups"}, {"frequency_cm-1": 311, "symmetry": "Ag", "relative_intensity": null, "raman_active": true, "kinetic_energy": "O 87%", "motion": "turns SeO₃ groups"}, {"frequency_cm-1": 323, "symmetry": "Bu (⊥ b)", "relative_intensity": 20, "raman_active": false, "kinetic_energy": "O 69%, Se 16%"}, {"frequency_cm-1": 326, "symmetry": "Au (∥ b)", "relative_intensity": 4, "raman_active": false, "kinetic_energy": "O 81%"}, {"frequency_cm-1": 342, "symmetry": "Bg", "relative_intensity": null, "raman_active": true, "kinetic_energy": "O 88%", "motion": "bends SeO₃ groups"}, {"frequency_cm-1": 344, "symmetry": "Ag", "relative_intensity": null, "raman_active": true, "kinetic_energy": "O 90%", "motion": "bends SeO₃ groups"}, {"frequency_cm-1": 352, "symmetry": "Bu (⊥ b)", "relative_intensity": 19, "raman_active": false, "kinetic_energy": "O 83%", "motion": "bends SeO₃ groups"}, {"frequency_cm-1": 353, "symmetry": "Au (∥ b)", "relative_intensity": 8, "raman_active": false, "kinetic_energy": "O 78%", "motion": "bends SeO₃ groups"}, {"frequency_cm-1": 374, "symmetry": "Ag", "relative_intensity": null, "raman_active": true, "kinetic_energy": "O 89%", "motion": "bends SeO₃ groups"}, {"frequency_cm-1": 379, "symmetry": "Au (∥ b)", "relative_intensity": 2, "raman_active": false, "kinetic_energy": "O 86%", "motion": "bends SeO₃ groups"}, {"frequency_cm-1": 381, "symmetry": "Bu (⊥ b)", "relative_intensity": 12, "raman_active": false, "kinetic_energy": "O 88%", "motion": "bends SeO₃ groups"}, {"frequency_cm-1": 391, "symmetry": "Bg", "relative_intensity": null, "raman_active": true, "kinetic_energy": "O 89%", "motion": "bends SeO₃ groups"}, {"frequency_cm-1": 398, "symmetry": "Au (∥ b)", "relative_intensity": 0, "raman_active": false, "kinetic_energy": "O 95%", "motion": "bends SeO₃ groups"}, {"frequency_cm-1": 400, "symmetry": "Ag", "relative_intensity": null, "raman_active": true, "kinetic_energy": "O 95%", "motion": "bends SeO₃ groups"}, {"frequency_cm-1": 401, "symmetry": "Bg", "relative_intensity": null, "raman_active": true, "kinetic_energy": "O 90%", "motion": "bends SeO₃ groups"}, {"frequency_cm-1": 401, "symmetry": "Bu (⊥ b)", "relative_intensity": 5, "raman_active": false, "kinetic_energy": "O 90%", "motion": "bends SeO₃ groups"}, {"frequency_cm-1": 448, "symmetry": "Au (∥ b)", "relative_intensity": 0, "raman_active": false, "kinetic_energy": "O 87%", "motion": "bends SeO₃ groups"}, {"frequency_cm-1": 451, "symmetry": "Ag", "relative_intensity": null, "raman_active": true, "kinetic_energy": "O 82%, Se 17%", "motion": "bends SeO₃ groups"}, {"frequency_cm-1": 460, "symmetry": "Bg", "relative_intensity": null, "raman_active": true, "kinetic_energy": "O 86%", "motion": "bends SeO₃ groups"}, {"frequency_cm-1": 464, "symmetry": "Bu (⊥ b)", "relative_intensity": 36, "raman_active": false, "kinetic_energy": "O 83%, Se 16%", "motion": "bends SeO₃ groups"}, {"frequency_cm-1": 499, "symmetry": "Ag", "relative_intensity": null, "raman_active": true, "kinetic_energy": "O 91%", "motion": "bends SeO₃ groups"}, {"frequency_cm-1": 506, "symmetry": "Bg", "relative_intensity": null, "raman_active": true, "kinetic_energy": "O 92%", "motion": "bends SeO₃ groups"}, {"frequency_cm-1": 532, "symmetry": "Ag", "relative_intensity": null, "raman_active": true, "kinetic_energy": "O 87%", "motion": "bends SeO₃ groups"}, {"frequency_cm-1": 539, "symmetry": "Bu (⊥ b)", "relative_intensity": 10, "raman_active": false, "kinetic_energy": "O 82%", "motion": "bends SeO₃ groups"}, {"frequency_cm-1": 539, "symmetry": "Au (∥ b)", "relative_intensity": 2, "raman_active": false, "kinetic_energy": "O 80%", "motion": "bends SeO₃ groups"}, {"frequency_cm-1": 542, "symmetry": "Bg", "relative_intensity": null, "raman_active": true, "kinetic_energy": "O 86%", "motion": "bends SeO₃ groups"}, {"frequency_cm-1": 563, "symmetry": "Bu (⊥ b)", "relative_intensity": 36, "raman_active": false, "kinetic_energy": "O 81%", "motion": "bends SeO₃ groups"}, {"frequency_cm-1": 573, "symmetry": "Au (∥ b)", "relative_intensity": 0, "raman_active": false, "kinetic_energy": "O 81%", "motion": "bends SeO₃ groups"}, {"frequency_cm-1": 616, "symmetry": "Au (∥ b)", "relative_intensity": 100, "raman_active": false, "kinetic_energy": "O 81%, Se 19%", "motion": "stretches Se–O antisymmetrically"}, {"frequency_cm-1": 624, "symmetry": "Bu (⊥ b)", "relative_intensity": 4, "raman_active": false, "kinetic_energy": "O 82%, Se 17%", "motion": "stretches Se–O antisymmetrically"}, {"frequency_cm-1": 647, "symmetry": "Ag", "relative_intensity": null, "raman_active": true, "kinetic_energy": "O 85%, Se 15%", "motion": "stretches Se–O antisymmetrically"}, {"frequency_cm-1": 672, "symmetry": "Bu (⊥ b)", "relative_intensity": 39, "raman_active": false, "kinetic_energy": "O 90%", "motion": "stretches Se–O antisymmetrically"}, {"frequency_cm-1": 674, "symmetry": "Au (∥ b)", "relative_intensity": 13, "raman_active": false, "kinetic_energy": "O 86%", "motion": "stretches Se–O antisymmetrically"}, {"frequency_cm-1": 675, "symmetry": "Bg", "relative_intensity": null, "raman_active": true, "kinetic_energy": "O 85%", "motion": "stretches Se–O antisymmetrically"}, {"frequency_cm-1": 682, "symmetry": "Ag", "relative_intensity": null, "raman_active": true, "kinetic_energy": "O 85%, Se 15%", "motion": "stretches Se–O antisymmetrically"}, {"frequency_cm-1": 696, "symmetry": "Bg", "relative_intensity": null, "raman_active": true, "kinetic_energy": "O 82%, Se 18%", "motion": "stretches Se–O antisymmetrically"}, {"frequency_cm-1": 699, "symmetry": "Ag", "relative_intensity": null, "raman_active": true, "kinetic_energy": "O 87%", "motion": "stretches Se–O antisymmetrically"}, {"frequency_cm-1": 705, "symmetry": "Bu (⊥ b)", "relative_intensity": 86, "raman_active": false, "kinetic_energy": "O 83%, Se 17%", "motion": "stretches Se–O antisymmetrically"}, {"frequency_cm-1": 706, "symmetry": "Au (∥ b)", "relative_intensity": 17, "raman_active": false, "kinetic_energy": "O 83%, Se 16%", "motion": "stretches Se–O antisymmetrically"}, {"frequency_cm-1": 721, "symmetry": "Bg", "relative_intensity": null, "raman_active": true, "kinetic_energy": "O 83%, Se 17%", "motion": "stretches Se–O antisymmetrically"}, {"frequency_cm-1": 728, "symmetry": "Bu (⊥ b)", "relative_intensity": 41, "raman_active": false, "kinetic_energy": "O 83%, Se 16%", "motion": "stretches Se–O antisymmetrically"}, {"frequency_cm-1": 747, "symmetry": "Bg", "relative_intensity": null, "raman_active": true, "kinetic_energy": "O 85%", "motion": "stretches Se–O antisymmetrically"}, {"frequency_cm-1": 749, "symmetry": "Ag", "relative_intensity": null, "raman_active": true, "kinetic_energy": "O 86%", "motion": "stretches Se–O"}, {"frequency_cm-1": 760, "symmetry": "Au (∥ b)", "relative_intensity": 0, "raman_active": false, "kinetic_energy": "O 83%, Se 17%", "motion": "stretches Se–O antisymmetrically"}, {"frequency_cm-1": 801, "symmetry": "Ag", "relative_intensity": null, "raman_active": true, "kinetic_energy": "O 90%", "motion": "stretches Se–O symmetrically"}, {"frequency_cm-1": 804, "symmetry": "Bu (⊥ b)", "relative_intensity": 0, "raman_active": false, "kinetic_energy": "O 90%", "motion": "stretches Se–O symmetrically"}, {"frequency_cm-1": 804, "symmetry": "Au (∥ b)", "relative_intensity": 1, "raman_active": false, "kinetic_energy": "O 90%", "motion": "stretches Se–O symmetrically"}, {"frequency_cm-1": 807, "symmetry": "Bg", "relative_intensity": null, "raman_active": true, "kinetic_energy": "O 90%", "motion": "stretches Se–O symmetrically"}, {"frequency_cm-1": 814, "symmetry": "Bu (⊥ b)", "relative_intensity": 19, "raman_active": false, "kinetic_energy": "O 90%", "motion": "stretches Se–O symmetrically"}, {"frequency_cm-1": 818, "symmetry": "Au (∥ b)", "relative_intensity": 6, "raman_active": false, "kinetic_energy": "O 90%", "motion": "stretches Se–O symmetrically"}, {"frequency_cm-1": 823, "symmetry": "Bg", "relative_intensity": null, "raman_active": true, "kinetic_energy": "O 90%", "motion": "stretches Se–O symmetrically"}, {"frequency_cm-1": 833, "symmetry": "Ag", "relative_intensity": null, "raman_active": true, "kinetic_energy": "O 88%", "motion": "stretches Se–O"}]}, "ground_state": {"method": "r²SCAN", "program": "dft", "energy_above_hull_meV_per_atom": 0, "magnetic_order": "none"}, "notes_on_the_results": {"notes": ["The second strongest line, at 705 cm⁻¹, is 86% as strong as the strongest, so a small error could make them change places.", "The Born charges, as means over directions and each element's atoms, are 4.98 for Bi, 1.65 for Pd, 2.86 for Se and −1.92 for O. A line's dipole needn't follow from the mean Born charges, since their principal values run from 0.09 to 2.68 for Pd, from 1.36 to 4.14 for Se and from −4.07 to −0.64 for O.", "The remaining notes are on the crystal's structure and ground state.", "Without spin–orbit coupling, a wide gap in r²SCAN of an oxide of Bi is typically within about 10% of the measured edge of absorption."]}, "run_times": {"this_property": ["r²SCAN DFPT Γ-point phonons, permittivity and Born charges with their ground state (38 atoms, 24 k-points, further k-points of its own for the field's response): 3.9 min on 16 vCPUs (AMD EPYC).", "r²SCAN DFPT Γ-point phonons with their ground state (38 atoms, 96 k-points): 15 min on 16 vCPUs (AMD EPYC).", "Together these used 5.1 vCPU-hours."]}}